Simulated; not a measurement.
{"formula": "Ga2O3", "crystal": "β-Ga2O3", "space_group": "C2/m", "property": "how much a point defect lowers the lattice thermal conductivity", "of": {"defect": "As between the atoms", "charge": 5, "unpaired_electrons": 0, "masses_amu": {"As": 74.9}, "1e20_per_cm3_as_percent_of_the_atoms": 0.11}, "series": ["Defects between the atoms in β-Ga2O3, at a charge of +5, as scatterers of heat", "As between the atoms in β-Ga2O3, at each charge, as a scatterer of heat", "As between the atoms in different crystals, at a charge of +5, as a scatterer of heat"], "method": {"programs": "VASP 6.6.1 for the forces, phono3py 4.13 for three-phonon scattering and the Boltzmann equation, FourPhonon 1.3 for four-phonon scattering, and our own scripts for the sum over the three lowest branches, isotope scattering (by Tamura's formula), relaxations, force constants and T-matrix", "steps": ["The defect's spin and starting structure were taken from a separate search of ours in VASP, among several structures.", "It was relaxed in r²SCAN in supercells of 90 and 160 sites, and from r²SCAN's structure in HSE06 and in PBEsol in 90, each at that method's own lattice constants, in a uniform background charge. Its distances and stretching constants are given for the large supercell in r²SCAN, and for the small one in the other two.", "In each of those, force constants were calculated for the guest and its first neighbours, and for any far-moved or spin-bearing atoms and their neighbours, by moves of ±0.02 Å, with symmetry used for equivalent atoms. In r²SCAN's small supercell that was done for the nearest 29 atoms, out to about the second neighbours, and every method takes the outer ones' part from there. HSE06 and PBEsol take the change from the small supercell to the large one from r²SCAN. Further out, to about 9 Å, the change in the force constants comes from the defect's strain and the pure crystal's third-order constants.", "Each phonon's rate of scattering is the T-matrix's, which holds to all orders for one defect in an endless crystal (after Mingo and others, 2010). It's averaged over the defect's orientations, multiplied by the concentration, and added to the phonon's other rates. A rate that is given for a frequency is a weighted mean over the phonons within about 12% of it, each scaled to it as the fourth power (or within about 20% and as the square, for the pure crystal's). So near a sharp resonance it can be far from the rate at that very frequency. Mass and bonds interfere, so their separate parts don't add up to the whole. A resonance here is a frequency at which one scattering channel's phase shift rises through an odd multiple of π/2, where that channel scatters as strongly as it can. It may be sharp or very broad, and is counted only if the shift goes on by at least 0.1π before it falls back. The shifts are found with the crystal's spectrum smoothed over about 0.2% of its highest frequency, so a resonance that needs a sharper feature of that spectrum, such as a flat band's edge, isn't counted. In 200 tests on coarser grids of frequencies and wavevectors, 96% gave the same result within 3%. In the others the lowest resonance moved by up to 60%, or was found on only one grid.", "The pure crystal was relaxed in each method, at 0 K and with no thermal expansion. HSE06's was relaxed in r²SCAN with the hybrid's change in the forces and stress added, as found in a supercell of 90 atoms.", "Its harmonic force constants come from moving each atom by ±0.02 Å, in r²SCAN in a supercell of 160 atoms. HSE06's and PBEsol's are those, plus the method's own difference from r²SCAN in 90 atoms. Each supercell has one k-point, away from Γ, and a cutoff of 420 eV. The dipoles' long-range part has VASP's Born charges in PBEsol, and the electronic permittivity in r²SCAN from our DFT code. It's multiplied by 1.05 in HSE06 and 0.91 in PBEsol, as fitted to their distant force constants.", "Its third- and fourth-order constants were fitted to the forces in small, randomly shaken supercells, in r²SCAN and in PBEsol. HSE06 has no fit of its own. It takes r²SCAN's, with the third order multiplied by 0.99, the ratio of the two methods' cubic forces in one shaken supercell.", "The conductivity is the lattice's alone, with three-phonon, four-phonon and natural isotope scattering, and is a mean over directions unless one is named. Relaxation times were summed over a mesh of 2,990 wavevectors, except in the three lowest branches, which our own script summed over 6,000 distinct ones that crowd towards Γ. There the three- and four-phonon rates are interpolated, with the three-phonon ones near Γ calculated on meshes two and four times as fine. For longer waves than were calculated, both are taken to fall as the square of the frequency. What the full solution of the Boltzmann equation adds to the relaxation times' result was taken from a mesh of 126 wavevectors, and the tunnelling between branches was added."], "known_error": "This method missed our pass mark against measurements at 300 K. For 11 impurities that give few free carriers, r²SCAN's added thermal resistivity is typically off by a factor of 1.6, either way, where the mark was 1.5. The worst three are off by 2.5 to 3, and the conductivity itself typically by 22%. Of 21 pairs of their samples that differ clearly, 15 are in the right order. A twelfth impurity gave no result. No oxide or interstitial is in that check. It's much worse for dopants that give free carriers. For five in Si, 3C-SiC and GaN, the measured added resistivity is typically four times r²SCAN's, and can be far more, probably because the carriers' own scattering is left out. So these values aren't those of a crystal with that many free carriers. The change in the force constants is cut off beyond the nearest atoms, in every method alike. Against r²SCAN's own forces for a frozen sound wave, on ten dopants, that put the bonds' part of the scattering off by about 10% in the middle of the acoustic band, and by a typical factor of 1.5 (2.7 at worst) at the lowest frequencies tested, either way. Against published calculations of 12 defects, r²SCAN's added resistivity is within 40% for nine. For three shallow dopants it's about two to four times smaller than theirs, which we haven't explained."}, "results": {"r²SCAN": {"mean_conductivity_at_300_K_without_free_carriers_W_per_m_K": {"pure": 19.0, "1e17 per cm³": 19.0, "1e18 per cm³": 18.8, "1e19 per cm³": 17.4, "1e20 per cm³": 12.0, "1e21 per cm³": 6.13}, "defects_per_cm3_that_lower_it_by": {"a tenth": 1.2e+19, "half": 2.3e+20}, "with_1e20_defects_per_cm3": {"fall_at_300_K_percent": 37, "added_thermal_resistivity_at_300_K_m_K_per_kW": 31, "conductivity_at_300_K_with_part_of_the_scattering_W_per_m_K": {"the change of the bonds alone, as if the guest had no mass": 12.0}, "other_conductivities_W_per_m_K": {"along a, at 300 K": {"pure": 14.1, "with_defects": 9.58}, "along b, at 300 K": {"pure": 24.5, "with_defects": 14.3}, "across a and b, at 300 K": {"pure": 18.6, "with_defects": 12.1}, "at 200 K": {"pure": 32.5, "with_defects": 17.2}, "at 400 K": {"pure": 13.6, "with_defects": 9.46}, "at 600 K": {"pure": 8.71, "with_defects": 6.78}, "with boundaries that limit free paths to 20 nm, at 300 K": {"pure": 6.17, "with_defects": 4.02}, "with boundaries that limit free paths to 100 nm, at 300 K": {"pure": 10.2, "with_defects": 5.84}, "with boundaries that limit free paths to 1000 nm, at 300 K": {"pure": 15.0, "with_defects": 8.56}}, "below_which_half_of_the_heat_is_carried_by_relaxation_times_at_300_K": {"frequency_THz": {"pure": 2.3}, "free_path_nm": {"pure": 79}}, "mean_scattering_rates_of_phonons_at_300_K_per_ns": {"1 THz": {"by_the_defects": 2.4, "by_their_bonds_alone": 2.2, "in_the_pure_crystal": 16}, "1.5 THz": {"by_the_defects": 19, "by_their_bonds_alone": 19, "in_the_pure_crystal": 36}, "2 THz": {"by_the_defects": 130, "by_their_bonds_alone": 120, "in_the_pure_crystal": 63}, "3 THz": {"by_the_defects": 250, "by_their_bonds_alone": 250, "in_the_pure_crystal": 130}, "4 THz": {"by_the_defects": 250, "by_their_bonds_alone": 250, "in_the_pure_crystal": 210}, "6 THz": {"by_the_defects": 290, "by_their_bonds_alone": 300, "in_the_pure_crystal": 320}}}, "lowest_resonance": {"frequency_THz": 2.4}, "the_guest's_neighbours": [{"to": "2 O", "distance_Å": 1.83, "stretching_constant_eV_per_Å2": 10.2}, {"to": "4 O", "distance_Å": 1.85, "stretching_constant_eV_per_Å2": 7.3}], "principal_stiffnesses_against_moving_that_atom_alone_eV_per_Å2": {"As": [31.3, 32.1, 44.1]}}, "HSE06": {"mean_conductivity_at_300_K_without_free_carriers_W_per_m_K": {"pure": 16.4, "1e17 per cm³": 16.4, "1e18 per cm³": 16.3, "1e19 per cm³": 15.1, "1e20 per cm³": 10.4, "1e21 per cm³": 5.2}, "defects_per_cm3_that_lower_it_by": {"a tenth": 1.3e+19, "half": 2.3e+20}, "with_1e20_defects_per_cm3": {"fall_at_300_K_percent": 37, "added_thermal_resistivity_at_300_K_m_K_per_kW": 35, "conductivity_at_300_K_with_part_of_the_scattering_W_per_m_K": {"the change of the bonds alone, as if the guest had no mass": 10.4}, "other_conductivities_W_per_m_K": {"along a, at 300 K": {"pure": 12.1, "with_defects": 8.31}, "along b, at 300 K": {"pure": 20.9, "with_defects": 12.4}, "across a and b, at 300 K": {"pure": 16.3, "with_defects": 10.6}, "at 200 K": {"pure": 27.7, "with_defects": 14.7}, "at 400 K": {"pure": 11.8, "with_defects": 8.27}, "at 600 K": {"pure": 7.61, "with_defects": 6.0}, "with boundaries that limit free paths to 20 nm, at 300 K": {"pure": 5.65, "with_defects": 3.78}, "with boundaries that limit free paths to 100 nm, at 300 K": {"pure": 9.04, "with_defects": 5.34}, "with boundaries that limit free paths to 1000 nm, at 300 K": {"pure": 13.1, "with_defects": 7.58}}, "below_which_half_of_the_heat_is_carried_by_relaxation_times_at_300_K": {"frequency_THz": {"pure": 2.2}, "free_path_nm": {"pure": 74}}, "mean_scattering_rates_of_phonons_at_300_K_per_ns": {"1 THz": {"by_the_defects": 5.9, "by_their_bonds_alone": 5.8, "in_the_pure_crystal": 21}, "1.5 THz": {"by_the_defects": 53, "by_their_bonds_alone": 52, "in_the_pure_crystal": 47}, "2 THz": {"by_the_defects": 230, "by_their_bonds_alone": 230, "in_the_pure_crystal": 82}, "3 THz": {"by_the_defects": 260, "by_their_bonds_alone": 260, "in_the_pure_crystal": 160}, "4 THz": {"by_the_defects": 270, "by_their_bonds_alone": 270, "in_the_pure_crystal": 280}, "6 THz": {"by_the_defects": 300, "by_their_bonds_alone": 300, "in_the_pure_crystal": 380}}}, "lowest_resonance": {"frequency_THz": 2.2}, "the_guest's_neighbours": [{"to": "2 O", "distance_Å": 1.82, "stretching_constant_eV_per_Å2": 11.1}, {"to": "4 O", "distance_Å": 1.85, "stretching_constant_eV_per_Å2": 7.6}], "principal_stiffnesses_against_moving_that_atom_alone_eV_per_Å2": {"As": [33.2, 34.4, 45.6]}}, "PBEsol": {"mean_conductivity_at_300_K_without_free_carriers_W_per_m_K": {"pure": 17.2, "1e17 per cm³": 17.2, "1e18 per cm³": 17.0, "1e19 per cm³": 15.7, "1e20 per cm³": 10.7, "1e21 per cm³": 5.34}, "defects_per_cm3_that_lower_it_by": {"a tenth": 1.2e+19, "half": 2.1e+20}, "with_1e20_defects_per_cm3": {"fall_at_300_K_percent": 38, "added_thermal_resistivity_at_300_K_m_K_per_kW": 36, "conductivity_at_300_K_with_part_of_the_scattering_W_per_m_K": {"the change of the bonds alone, as if the guest had no mass": 10.7}, "other_conductivities_W_per_m_K": {"along a, at 300 K": {"pure": 12.5, "with_defects": 8.33}, "along b, at 300 K": {"pure": 22.4, "with_defects": 13.0}, "across a and b, at 300 K": {"pure": 16.8, "with_defects": 10.7}, "at 200 K": {"pure": 29.1, "with_defects": 15.1}, "at 400 K": {"pure": 12.3, "with_defects": 8.48}, "at 600 K": {"pure": 7.93, "with_defects": 6.13}, "with boundaries that limit free paths to 20 nm, at 300 K": {"pure": 5.83, "with_defects": 3.8}, "with boundaries that limit free paths to 100 nm, at 300 K": {"pure": 9.48, "with_defects": 5.42}, "with boundaries that limit free paths to 1000 nm, at 300 K": {"pure": 13.8, "with_defects": 7.78}}, "below_which_half_of_the_heat_is_carried_by_relaxation_times_at_300_K": {"frequency_THz": {"pure": 2.2}, "free_path_nm": {"pure": 72}}, "mean_scattering_rates_of_phonons_at_300_K_per_ns": {"1 THz": {"by_the_defects": 3.6, "by_their_bonds_alone": 3.4, "in_the_pure_crystal": 18}, "1.5 THz": {"by_the_defects": 31, "by_their_bonds_alone": 30, "in_the_pure_crystal": 40}, "2 THz": {"by_the_defects": 240, "by_their_bonds_alone": 230, "in_the_pure_crystal": 70}, "3 THz": {"by_the_defects": 220, "by_their_bonds_alone": 210, "in_the_pure_crystal": 140}, "4 THz": {"by_the_defects": 250, "by_their_bonds_alone": 260, "in_the_pure_crystal": 230}, "6 THz": {"by_the_defects": 330, "by_their_bonds_alone": 330, "in_the_pure_crystal": 350}}}, "lowest_resonance": {"frequency_THz": 2.1}, "the_guest's_neighbours": [{"to": "2 O", "distance_Å": 1.84, "stretching_constant_eV_per_Å2": 10.2}, {"to": "4 O", "distance_Å": 1.87, "stretching_constant_eV_per_Å2": 6.8}], "principal_stiffnesses_against_moving_that_atom_alone_eV_per_Å2": {"As": [29.5, 30.2, 41.2]}}}, "agreement": "At 300 K, 1e20 of these defects per cm³ lower the mean conductivity by 37% in r²SCAN, 37% in HSE06 and 38% in PBEsol. So the methods agree closely on the added resistivity, whose largest value is 1.15 times the smallest. The lowest resonance is at 2.4 THz in r²SCAN, 2.2 THz in HSE06 and 2.1 THz in PBEsol.", "structure": {"host": {"cell_in_Å": {"r²SCAN": {"a": 12.276, "b": 3.047, "c": 5.822, "β": 103.8}, "HSE06": {"a": 12.285, "b": 3.042, "c": 5.807, "β": 103.736}, "PBEsol": {"a": 12.273, "b": 3.049, "c": 5.811, "β": 103.733}}, "sites_in_r²SCAN": [["Ga", "4i", 0.0907, 0.0, 0.295], ["Ga", "4i", 0.3412, 0.0, 0.1853], ["O", "4i", 0.1647, 0.0, 0.6094], ["O", "4i", 0.1733, 0.0, 0.0629], ["O", "4i", 0.4963, 0.0, 0.7561]], "starting_structure": "a measured one from the Crystallography Open Database"}, "the_guest's_place_in_r²SCAN_as_fractions_of_the_cell": [0.0, 0.0, 0.0], "nearby_atoms_in_r²SCAN_in_Å_from_the_guest_with_x_along_a_and_y_in_the_plane_of_a_and_b": [["As", 0.0, 0.0, 0.0], ["O", 1.8, 0.0, 0.32], ["O", -1.8, 0.0, -0.32], ["O", 0.3, -1.33, -1.25], ["O", -0.3, -1.33, 1.25], ["O", 0.3, 1.33, -1.25], ["O", -0.3, 1.33, 1.25], ["Ga", 2.1, 0.0, 2.16], ["Ga", -2.1, 0.0, -2.16], ["Ga", 2.28, -1.57, -1.18], ["Ga", -2.28, -1.57, 1.18], ["Ga", 2.28, 1.57, -1.18], ["Ga", -2.28, 1.57, 1.18]]}, "notes": {"on all the methods": ["These values are for this defect alone, spread at random, with no clusters or precipitates. The higher concentrations may be far more than the crystal can dissolve.", "A charged defect comes with free carriers or with other defects that balance its charge, and their own scattering is left out, as is any heat that carriers conduct. For a shallow dopant, the free carriers can scatter more than the dopant does.", "The charge's pull on the ions is included only within the supercell. In 16 tests in r²SCAN, carrying it on to 11 Å by Coulomb's law typically raised the added resistivity by about 10% (from −4 to +21%), so it's probably a little low here, unless other charges screen that pull. The rates at the lowest frequencies typically rose by half, and at most nearly threefold, while some others fell. In 56 more tests it moved the lowest resonance by over 10% in about a tenth, and at most by a factor of two.", "Spin–orbit coupling is left out.", "In r²SCAN, the added resistivity at 1e20 per cm³ changes by 4% without the finest mesh of wavevectors, by relaxation times, and by 1.6% if the second neighbours' own force constants come from the strain alone.", "One of the pure crystal's shear moduli can be found from its long waves in two ways, which elasticity requires to agree. As speeds of sound, they differ by 8% in r²SCAN, probably from errors in the supercell's most distant force constants. ", "The pure crystal's own force constants and scattering rates were calculated once beforehand, in 1,291 core-hours, which the runs below leave out.", "VASP prints its BRMIX warning once in a charged cell's first, rough run, since that starts from neutral atoms' density. That one is harmless."]}, "run_times": ["r²SCAN relaxation in VASP, 2 runs (91 atoms): 1,262 to 1,640 s each on 16 vCPUs (AMD EPYC, Intel Xeon).", "r²SCAN force constants in VASP, 6 runs (91 atoms): 1,229 to 2,928 s each on 16 vCPUs (AMD EPYC, Intel Xeon).", "the change in the force constants, and the supercell's stability, 4 runs: 1 to 2 s each on 4 vCPUs (AMD EPYC, Intel Xeon).", "r²SCAN relaxation in VASP, 3 runs (161 atoms): 1,224 to 1,844 s each on 32 vCPUs (AMD EPYC, Intel Xeon).", "r²SCAN force constants in VASP, 9 runs (161 atoms): 1,786 to 3,550 s each on 32 vCPUs (AMD EPYC, Intel Xeon).", "the T-matrix, and the Boltzmann equation in phono3py, 3 runs: 225 to 257 s each on 16 vCPUs (AMD EPYC).", "the scattering's phase shifts, for any resonances, 3 runs: 78 to 86 s each on 16 vCPUs (AMD EPYC, Intel Xeon).", "HSE06 relaxation in VASP, 2 runs (91 atoms): 1,551 to 2,417 s each on 32 vCPUs (AMD EPYC, Intel Xeon).", "HSE06 force constants in VASP, 9 runs (91 atoms): 2,093 to 3,637 s each on 32 vCPUs (AMD EPYC).", "PBEsol relaxation in VASP (91 atoms): 659 s on 16 vCPUs (AMD EPYC).", "PBEsol force constants in VASP, 2 runs (91 atoms): 1,160 to 3,846 s each on 16 vCPUs (AMD EPYC)."]}